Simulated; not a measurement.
{"formula": "In3Se2", "space_group": "Fdd2", "property": "surface energy and work function", "of": {"face": "(1 1 1)", "terminations": ["In, with In at 1.30 Å and Se at 1.49 Å beneath it as cut", "In, with Se at 0.28 Å and In at 0.76 Å beneath it as cut"]}, "method": {"name": "r²SCAN+rVV10 on a slab", "program": "dft", "known_error": "In our r²SCAN tests, work functions were 0.2 eV too low on average and up to 0.7 (37 faces of 16 crystals), and five elements' mean surface energies within 21% of measurement; compounds' are untested."}, "notes": ["The surface stress is rough: in our test on one face of a metal, it went from 0.8 to 1.9 N/m with the mesh and the thickness.", "The slab's two sides differ, so its energy and stress are their means, and any pair of numbers is in the order of the terminations.", "The slab is bare and stoichiometric. A learned potential (PET-OMat) chose its cut and starting positions, from which r²SCAN+rVV10 relaxed it, with its middle held. A reconstruction may have been missed, and no other thickness was tried."], "caution": "Some of these results are doubtful; see the notes after them.", "structure": {"cell": {"a": 12.153, "b": 13.125, "c": 6.391}, "sites": [["In", "8a", 0, 0, 0], ["In", "16b", 0.0522, 0.1451, 0.4595], ["Se", "16b", 0.1034, 0.1922, 0.8751]], "relaxed_in": "r²SCAN+rVV10", "starting_structure": "a calculated one from the Alexandria database", "slab": {"atoms": 30, "thickness_A": 15.6, "surface_cell": {"a": 6.87, "b": 7.3, "gamma": 78.2}}}, "values": {"mean_surface_energy_J_per_m2": 0.43, "work_function_eV": [4.21, 4.21], "mean_tensile_surface_stress_averaged_over_directions_N_per_m": -0.4, "outer_atoms_move_out_from_slab_middle_A": [{"In": -0.17}, {"In": -0.01}]}, "ground_state": {"method": "r²SCAN+rVV10", "program": "dft", "energy_above_hull_meV_per_atom": 99, "magnetic_order": "none"}, "notes_on_the_results": {"notes": ["Relaxing forms new In–Se bonds of 2.65 Å in place of severed ones.", "It moves Se atoms by up to 1.6 Å, so the values are of a face that has rearranged, and may no longer end as it was cut.", "The cut breaks 6.1 In–In (3.08 Å) and 6.1 In–Se (2.80 to 2.93 Å) bonds per nm², besides 10.2 In–In (3.47 to 3.56 Å) contacts, for the two new faces together.", "Another cut of this face, which the learned potential puts about as low or lower, wasn't calculated to the end or failed a check.", "The remaining notes are on the crystal's structure and ground state.", "Another structure of this formula, one from Alexandria in space group R-3m, lies 57 meV per atom below the crystal."]}, "run_times": {"this_property": ["The learned potential PET-OMat, first guess at the structure, which DFT may not use (10 atoms): 12 s on 4 vCPUs (AMD EPYC).", "The learned potential PET-OMat, screening and relaxations of candidate slabs, 3 runs (at most 112 atoms): from 74 s (1 face) to 6.3 min (13 faces) on 16 vCPUs, summing to 9.2 min.", "r²SCAN+rVV10 relaxation in a fixed cell, 6 runs (cell with vacuum): from 64 s (40 atoms, 18 k-points, 7 steps) to 3.5 min (60 atoms, 15 k-points, 10 steps) on 16 vCPUs, summing to 13 min.", "r²SCAN+rVV10 single point, 11 runs: from 30 s (10 atoms, 832 k-points) to 4.0 min (60 atoms, 32 k-points, cell with vacuum) on 16 vCPUs, summing to 21 min.", "Together these used 12 vCPU-hours.", "These runs were for 6 cuts of its faces together."]}}